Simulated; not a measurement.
{"formula": "CoCN2", "space_group": "P6_3/mmc", "property": "Bader charges", "method": {"name": "r²SCAN, with Bader's analysis of the density", "program": "our DFT code", "known_error": "In our tests on over 100 crystals, our DFT code's and VASP's mean charges of an element differed by 0.01 e in the median, and by about 0.3 e at most, in perchlorates, where our DFT code's match a calculation with all the electrons."}, "notes": ["A Bader charge is not an oxidation state: in a salt it's usually smaller, and in an alloy it also counts how the atoms share the space.", "Our own script averages the atoms' charges, and gives any maximum of the density on a bond between two like atoms of a non-metal or metalloid to those atoms.", "The remaining notes are on the crystal's structure and ground state.", "r²SCAN can choose the wrong magnetic order, or give one to a crystal that really has none.", "r²SCAN puts the magnetic metals Cr, Fe and Co too low in energy beside many of their compounds, so this crystal's energy above the hull may be too high."], "caution": "The crystal's structure or ground state is in some doubt; see the notes after the results.", "structure": {"cell": {"a": 3.171, "c": 9.345}, "sites": [["Co", "2a", 0, 0, 0], ["C", "2c", "1/3", "2/3", 0.25], ["N", "4f", "1/3", "2/3", 0.1187]], "relaxed_in": "r²SCAN", "starting_structure": "a calculated one from the Materials Project"}, "values": {"mean_charges_e": {"Co": 1.32, "C": 1.76, "N": -1.54}, "mean_basin_volumes_Å3": {"Co": 9.2, "C": 6.0, "N": 12.8}}, "ground_state": {"method": "r²SCAN", "program": "our DFT code", "energy_above_hull_meV_per_atom": 109, "magnetic_order": "antiferromagnetic"}, "notes_on_the_results": {"notes": ["The remaining notes are on the crystal's structure and ground state.", "Without a U, the gap in r²SCAN of a compound with moments on an open d shell can be several times too narrow."]}, "run_times": {"this_property": ["Our DFT code, r²SCAN single point with Bader charges (8 atoms, 576 k-points, spin-polarised): 33 s on 4 vCPUs (AMD EPYC)."]}}